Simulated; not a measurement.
{"defect": "N in place of O", "place": "2.1 Å from the electrode's outer plane at interface 1", "stack": "amorphous Al₂O₃ between TaN(001) electrodes", "series": ["N in place of O, in a stack of amorphous Al₂O₃ between TaN(001) electrodes, by its depth", "Impurities in place of O at interface 1, in a stack of amorphous Al₂O₃ between TaN(001) electrodes, by the element", "N in place of O at the interface, for amorphous Al₂O₃ between electrodes, by the electrode"], "model": "The clean cell has 315 atoms and an area of 126 Å², with sides of 11.2 and 11.2 Å. It repeats the electrode and the oxide with no vacuum, so it's a shorted capacitor with two interfaces, whose outer planes of metal are 17.7 Å apart. The electrode is 5 atomic planes of stoichiometric rock-salt TaN(001). It has r²SCAN's lattice. The oxide has its exact formula, with no further oxygen for the electrode. So thin a glass lies partly in layers along the electrodes. The learned potential PET-MAD melted the oxide and cooled it over 19 ps to its bulk's density, with springs that kept the electrode whole and the layers from mixing. r²SCAN took one of 2 such stacks, in which less space charge was frozen than in the lowest, tried 14 local disturbances on it (none of the last round lowered it by over 0.06 eV), and relaxed its atoms and period. It is one model, and a real interface has many structures. A barrier comes from a straight line through the oxide's inner potentials, extended towards the metal, though in a glass they can bend. ", "method": "Plane-wave PAW DFT, with waves that fade out about a cutoff of 510 eV and end at 561, a shifted 2×2×1 k-mesh and 0.2 eV of Gaussian smearing, extrapolated to none. The meta-GGA r²SCAN relaxed all the atoms. The screened hybrid HSE06, the meta-GGA LAK and the GGA PBEsol are single points on its structures. Each functional's last run had a search for lower electronic states, and a free spin unless a note says otherwise. A hybrid gives the oxide the widest gap of these, and is the least suited to the metal. The learned potential PET-MAD relaxed 27 starts at this site. r²SCAN relaxed 3 of the resulting forms. Before r²SCAN's lowest form was chosen, another learned potential relaxed 64 distortions of the best so far, which gave no new form to try. The lattice is the clean stack's. Every formation energy includes r²SCAN's step to a 4×4×1 mesh, which is +0.02 eV. The oxide's band edges are its bulk's in the same functional, lined up by the potential at its inner atoms. A glass's lie in the tails of its bands. The cell is neutral, so any charge on the defect comes from the electrodes, whose Fermi level sets it. Every value is for this cell's 8.0 × 10¹³ defects per cm², with no correction to a lone defect. Inside the oxide that density favours smaller charges, lowers a positive defect's levels and raises a negative one's. No value has vibrations or temperature.", "known_errors": "Against 10 measured barriers for electrons, in stacks with stoichiometric interfaces, HSE06 was 1.34 eV off on average (42% of their size), mostly too low. That failed our check, as it did no better between like cases than predicting no change. Against 8 measured barriers for electrons, in stacks with oxidised interfaces, HSE06 was 0.80 eV off on average (25% of their size), mostly too low. That failed our check, as it did no better between like cases than predicting no change. A defect's shift of the barrier had the measured sign in 9 of 9 cases in HSE06, as a median over sites, though 7 of those medians were under 0.1 eV. No formation energy or size of a shift was checked. Where this model's barriers differ from a real gate's, a defect inside the oxide can take another charge there, and its energy differs by about its charge times that. In r²SCAN, doubling the cell's area (at one k-point) lowered the formation energies of charged defects inside the oxide by 0.07 to 0.21 eV in HfO₂ (four cases, averaging 3.5% of their mean size) and by 0.4 to 0.5 eV in SiO₂ (three, 23%). It moved two in amorphous Al₂O₃ by −0.1 and +0.7 eV, the second of which had rebuilt the small cell's glass, and two at an interface by up to 0.06 eV. A harder search, from other random starts, agreed within 0.02 eV in 22 of 23 sampled cases, and lowered one O vacancy in a glass by 1.4 eV (23%). Both used only PET-MAD. Further starts from another learned potential lowered 5 of 50 cases by over 0.1 eV, by a median of 0.4 eV (19%) and up to 4.8, and the method says whether this case had those. No search annealed, so a lower form can still be missed, above all in a glass.", "notes": ["The clean oxide has filled states of its own in its gap, 1.7 eV under the Fermi level in r²SCAN."], "conventions": "A formation energy exchanges atoms with N₂ molecules and O₂ molecules. Edges and peaks count from the Fermi level, and the near atoms' places from the defect, with z rising through the oxide from interface 1 to 2. The barrier runs from the Fermi level to the oxide's conduction edge. The bands' shift fades towards a far electrode because the two are shorted. The barrier's shift follows that of the bands back to the nearer interface, and a positive one raises the electrode's effective work function. A peak is one in the density of Kohn–Sham states on the oxide's atoms near the defect, between −5 and +2.8 eV, and isn't a charge transition level. An orbital of both spins that lay wholly on those atoms would count as two states.", "the_site_in_the_clean_stack_in_r²SCAN": [{"atom": "O191", "bonds_angstrom": ["Al 1.80", "Al 1.95", "Ta 2.12"], "bader_charge": -1.61}], "formation_energy_eV": {"HSE06": 2.64, "LAK": 2.67, "r²SCAN": 2.69, "PBEsol": 2.66}, "shift_of_that_barrier_eV": {"HSE06": 0.28, "LAK": 0.29, "r²SCAN": 0.28, "PBEsol": 0.26}, "agreement_of_the_functionals": {"formation_energy": "the same sign in all, with a spread of 0.05 eV, or 2% of its mean size", "shift_of_the_barrier": "the same sign in all, with a spread of 0.03 eV, or 11% of its mean size"}, "relaxed_structure": {"r²SCAN": {"bonds_angstrom": {"N316": {"Al175": 1.88, "Ta124": 2.05, "Al249": 2.06, "Al169": 2.13}}, "largest_move_of_a_host_atom_angstrom": {"within 5 Å": 0.45, "beyond": 0.19}, "near_atoms_angstrom": {"N316": [0.0, 0.0, 0.0], "Al175": [-1.28, 1.13, 0.77], "Ta124": [-0.04, -0.12, -2.04], "Al249": [2.01, 0.47, -0.09], "Al169": [-0.93, -1.57, 1.09], "O190": [-2.2, -0.25, 1.48], "O212": [0.79, -2.12, 1.68], "O144": [2.19, 0.68, 1.71], "N120": [0.5, -2.21, -1.79], "O276": [-0.53, 2.16, 1.96], "O228": [2.77, -1.23, -0.08], "Al194": [1.62, -0.77, 2.45], "N112": [2.14, 0.46, -2.12], "N121": [-2.16, -0.47, -2.14], "N113": [-0.42, 2.11, -2.19], "O265": [2.07, 2.39, -0.07], "O163": [-1.85, -2.66, -0.02]}}}, "electrons": {"HSE06": {"oxide_edges_nearest_the_defect_in_the_clean_stack_eV": {"valence": -4.77}, "those_edges_as_the_layer_of_defects_shifts_them_eV": {"valence": -4.56, "conduction": 0.88}, "peaks_that_it_adds_in_that_gap": [{"eV": -4.16, "state": "filled", "states_on_the_near_atoms": 2.3, "mostly_on": ["N316"]}], "bader_electrons_gained_by_the_electrode": -0.46, "bader_charges": {"N316": -2.15, "Al175": 2.54, "Ta124": 2.29, "Al249": 2.55, "Al169": 2.56}, "their_changes_from_the_clean_stack": {"Al175": -0.02, "Ta124": 0.15, "Al249": -0.02, "Al169": -0.01}, "spin_on_the_near_atoms_muB": 0.0, "shift_of_the_oxide's_bands_eV_by_distance_from_that_interface": {"4 Å": 0.21, "7 Å": 0.17, "10 Å": 0.12, "12 Å": 0.07, "14 Å": 0.04}}, "LAK": {"oxide_edges_nearest_the_defect_in_the_clean_stack_eV": {"valence": -4.11}, "those_edges_as_the_layer_of_defects_shifts_them_eV": {"valence": -3.89, "conduction": 0.59}, "peaks_that_it_adds_in_that_gap": [{"eV": -3.72, "state": "filled", "states_on_the_near_atoms": 2.5, "mostly_on": ["N316"]}], "bader_electrons_gained_by_the_electrode": -0.49, "bader_charges": {"N316": -2.19, "Al175": 2.56, "Ta124": 2.37, "Al249": 2.57, "Al169": 2.58}, "their_changes_from_the_clean_stack": {"Al175": -0.02, "Ta124": 0.16, "Al249": -0.02, "Al169": -0.01}, "spin_on_the_near_atoms_muB": 0.0, "shift_of_the_oxide's_bands_eV_by_distance_from_that_interface": {"4 Å": 0.21, "7 Å": 0.18, "10 Å": 0.12, "12 Å": 0.07, "14 Å": 0.05}}, "r²SCAN": {"oxide_edges_nearest_the_defect_in_the_clean_stack_eV": {"valence": -3.94}, "those_edges_as_the_layer_of_defects_shifts_them_eV": {"valence": -3.73, "conduction": 0.64}, "peaks_that_it_adds_in_that_gap": [{"eV": -3.54, "state": "filled", "states_on_the_near_atoms": 2.5, "mostly_on": ["N316"]}], "bader_electrons_gained_by_the_electrode": -0.46, "bader_charges": {"N316": -2.15, "Al175": 2.55, "Ta124": 2.25, "Al249": 2.56, "Al169": 2.57}, "their_changes_from_the_clean_stack": {"Al175": -0.02, "Ta124": 0.15, "Al249": -0.02, "Al169": -0.01}, "spin_on_the_near_atoms_muB": 0.0, "shift_of_the_oxide's_bands_eV_by_distance_from_that_interface": {"4 Å": 0.21, "7 Å": 0.17, "10 Å": 0.12, "12 Å": 0.07, "14 Å": 0.05}}, "PBEsol": {"oxide_edges_nearest_the_defect_in_the_clean_stack_eV": {"valence": -3.54, "conduction": 0.08}, "those_edges_as_the_layer_of_defects_shifts_them_eV": {"valence": -3.34, "conduction": 0.27}, "peaks_that_it_adds_in_that_gap": "none found", "bader_electrons_gained_by_the_electrode": -0.43, "bader_charges": {"N316": -2.07, "Al175": 2.49, "Ta124": 2.11, "Al249": 2.5, "Al169": 2.51}, "their_changes_from_the_clean_stack": {"Al175": -0.03, "Ta124": 0.12, "Al249": -0.02, "Al169": -0.01}, "spin_on_the_near_atoms_muB": 0.0, "shift_of_the_oxide's_bands_eV_by_distance_from_that_interface": {"4 Å": 0.19, "7 Å": 0.17, "10 Å": 0.11, "12 Å": 0.07, "14 Å": 0.04}}}, "run_times": ["search of the defect's forms with the learned potential PET-MAD (315 atoms): 474 s on 16 vCPUs (Intel Xeon).", "relaxation with r²SCAN, 4 runs (315 atoms): 122 to 1,784 s each on 16 vCPUs (AMD EPYC, AMD EPYC 9755, Intel Xeon).", "single point with r²SCAN, 4 runs (315 atoms): 349 to 2,015 s each on 32 vCPUs (AMD EPYC, AMD EPYC 9755, Intel Xeon).", "relaxations with a learned potential, and not DFT (315 atoms): 21 s on one shared H100.", "single point with HSE06 (315 atoms): 207 s on one H200.", "single point with HSE06 (315 atoms): 249 s on one H100.", "single point with LAK, 2 runs (315 atoms): 772 to 2,106 s each on 32 vCPUs (AMD EPYC, Intel Xeon).", "single point with PBEsol, 2 runs (315 atoms): 414 to 715 s each on 32 vCPUs (AMD EPYC, Intel Xeon)."]}